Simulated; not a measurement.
{"formula": "LuH2", "space_group": "Fm-3m", "property": "sound speeds, the Debye temperature, and rough estimates of the thermal conductivity", "method": {"name": "Christoffel's equation for sound, starting from the crystal as relaxed in r²SCAN+rVV10", "program": "dft", "run_in": "r²SCAN+rVV10", "by_quantity": ["Debye temperature, longitudinal speed of sound, transverse speed of sound: r²SCAN+rVV10, from the elastic constants"], "in_general": "The elastic constants, from strained cells in the ground state's own method, give the speeds and the Debye temperature. Cahill's model gives the conductivity of a glass, and Slack's formula a rough one for the crystal, with no scattering calculated and the anharmonicity guessed from Poisson's ratio. In our test on 51 measured crystals, with r²SCAN's elastic constants, Slack's was typically off by a factor of 2.6, either way. The ground state's own program gives the stresses. Our own scripts fit the elastic constants to them, and apply the published formulas."}, "values": {"longitudinal_sound_speed_of_a_polycrystal_in_km/s": 4.47, "shear_sound_speed_of_a_polycrystal_in_km/s": 2.67, "Debye_mean_of_the_sound_speeds_in_km/s": 2.93, "highest_sound_speed_in_any_direction_in_km/s": 4.77, "lowest_sound_speed_in_any_direction_in_km/s": 2.21, "acoustic_impedance_of_a_polycrystal_in_MRayl": 42.6, "Debye_temperature_from_the_elastic_constants_in_K": 402, "least_lattice_thermal_conductivity_at_300_K_by_Cahill's_model_in_W/(m_K)": 1.04, "lattice_thermal_conductivity_at_300_K_by_Slack's_formula_in_W/(m_K)": null}, "structure": {"cell": {"a": 4.976}, "sites": [["Lu", "4a", 0, 0, 0], ["H", "8c", 0.25, 0.25, 0.25]], "relaxed_in": "r²SCAN+rVV10", "starting_structure": "a measured one from the Crystallography Open Database"}, "notes_on_the_results": {"notes": ["Sound, from the elastic constants by the DFT code's r²SCAN+rVV10: in a polycrystal 4.47 km/s lengthwise and 2.67 in shear, from a bulk modulus of 99.5 GPa, a shear modulus of 68.2 GPa and a density of 9.54 g/cm³. Its acoustic impedance is 42.6 MRayl.", "The three waves' speeds in km/s are 4.12, 3.04 and 3.04 along a. Over all directions they range from 2.21 to 4.77.", "Debye temperature: 402 K, from a mean speed of 2.93 km/s, which is over the single crystal's directions and weights the slowest waves most.", "Cahill's model gives 1.04 W/(m K) at 300 K for the conductivity that its lattice would have as a glass, which is roughly the least that it could have.", "In r²SCAN+rVV10 it is a metal, whose electrons carry and scatter heat, so Slack's estimate is left out."]}, "run_times": {"this_calculation": ["r²SCAN+rVV10 relaxation in a fixed cell for the elastic constants, 2 runs (3 atoms, 21×21×21 k-mesh, 3 steps): 12 to 22 s each on 16 vCPUs (AMD EPYC)."]}}